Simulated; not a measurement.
{"step": "Al(C2H5)Cl* → Al(C2H5)* + Cl*", "face": "NiAl(100)", "about": "Part of a network of reactions for the thermal atomic layer deposition of NiAl on itself. The slab was cut from the crystal at rev-vdW-DF2's lattice (a = 2.881 Å), and is 8.6 Å thick, with its lowest 57% of atoms held and Al outermost. In rev-vdW-DF2 its surface energy is 26% above that of the lowest face that was tried, (110), at chemical potentials midway between those of the film's equilibria with its two neighbouring solids. In rev-vdW-DF2's tests of this slab with Cl, CO and an adatom, a finer k-mesh than the energies' moved an energy of adsorption by up to 0.02 eV (1.4%), a wider cell (where the site was the same) by 0.007 eV (0.4%), and more held layers by 0.03 eV (1.9%), where the percentages are of those energies' mean size.", "method": "Plane-wave PAW DFT in our DFT code. rev-vdW-DF2 made the structures and vibrations, from starts that learned potentials proposed, and r²SCAN+rVV10, optB88-vdW and RPBE are single points on those structures. optB88-vdW is close kin to rev-vdW-DF2, so their agreement shows little, and RPBE has no dispersion, so it binds large fragments too weakly. A star marks what is adsorbed. Each fragment is alone in its cell on a clean face, where a film that grows is crowded and rough. Energies are electronic, with no zero-point energy unless they say so. The slab is Al48Ni36, with its lowest 48 atoms held, in a cell of 1.00 nm² by 27.5 Å, with a dipole correction. Its k-mesh is 2×2 shifted for structures and 3×3 shifted for energies, which are extrapolated from a Gaussian smearing of 0.2 eV. Each energy had a search for lower electronic states. rev-vdW-DF2's also tested for a magnet, and the other methods have spin only where it found one. Wavenumbers are with the slab held still, so by the reduced mass the stretch of a bond to one of its atoms is too low, by up to about half where that atom is much the lighter. Reactants and products are each at their lowest found, and apart, from runs that aren't among those timed here. Atoms count as bonded within 1.22 times the sum of their covalent radii plus 0.1 Å, and hollows of different stacking aren't told apart.", "search": "The learned potential PET-MAD began 18 scans and 40 guesses with the bonds half made, and refined the lowest, which it also tried at 24 other places. Another learned potential climbed from 32 copies of the lowest tops. DFT tried 4 of the lowest paths, and a lower one may exist. Moves between sites and conformers are taken to be faster than the step. One calculator jumped between all these structures, which is the likely cause of any warning on its trajectory's energy.", "known_errors": ["Against 15 barriers of small molecules on Ru, Rh, Ir and NiAl, derived from measurements (three are those of functionals that match molecular beams, one of them RPBE), the mean absolute error was 0.41 eV (46% of the mean size) in rev-vdW-DF2, 0.50 (55%) in r²SCAN+rVV10, 0.35 (39%) in optB88-vdW and 0.16 (18%) in RPBE. On average rev-vdW-DF2 put the 7 from the gas 0.56 eV (77%) too low, the 5 splittings on the surface 0.29 eV (31%) too low and the 3 recombinations 0.28 eV (22%) too high. In rev-vdW-DF2, 29 differences between them of over 0.2 eV (0.87 on average) were 58% off, and 86% had the right sign. So rev-vdW-DF2 missed our pass mark (0.2 eV and 25%, with differences under 50% off and 85% right in sign). RPBE met it. Trends between faces are barely tested. No measured case had a halogen, a precursor or a large ligand, or was on Mo or a silicide.", "In all 26 whole reactions that were checked against tabulated enthalpies (of metal halides, carbonyls and RuO₄), all four methods put the way from the gaseous precursor to the film too far uphill, by a mean 1.6 to 1.9 eV a molecule (47% to 57% of the mean size). Their spread doesn't show this error, and how it's shared among the steps is unknown.", "A random 162 steps were searched again on PET-MAD alone, about three times as hard and from another seed. In rev-vdW-DF2 its top was over 0.1 eV lower (about 14% of a typical barrier) in 24, and that much higher in 11. Only 10 of the lower ones were converged saddles that lead to the products, and those were at most 0.5 eV lower.", "As a test of the program alone, VASP made r²SCAN+rVV10 single points on the same structures for 1099 steps of smaller fragments without spin. Its barriers differed from our DFT code's by a mean 0.004 eV (0.6% of their mean size), and by at most 0.03."], "outcome": "The top is a saddle that was converged on DFT's forces, with a negative curvature along its mode. DFT relaxations from its two sides gave the structures before and after it. Those could stop at 0.05 eV/Å, so either may be a shelf and no true minimum.", "top_above_the_reactants_eV": {"rev-vdW-DF2": 0.11, "r²SCAN+rVV10": 0.18, "optB88-vdW": 0.09, "RPBE": 0.08, "range": "0.10 eV, 87% of their mean size (0.09 eV without RPBE)"}, "reaction_energy_eV": {"rev-vdW-DF2": -0.54, "r²SCAN+rVV10": -0.6, "optB88-vdW": -0.54, "RPBE": -0.64, "range": "0.10 eV, 17% of their mean size (0.06 eV without RPBE)", "signs": "agree"}, "rates": {"about": "By transition-state theory, at kT/h over the highest in free energy of the top and the two sides, with no tunnelling, diffusion or count of equivalent paths. Where two fragments meet, a constant is per site, and is to be multiplied by both coverages. The adsorbate's atoms vibrate harmonically on a rigid slab, with imaginary modes and those under 50 cm⁻¹ raised to that, which understates the entropy of what is loosely bound.", "°C": [200, 300, 400], "forward": {"rev-vdW-DF2_zero_point_change_to_the_top_eV": -0.01, "rev-vdW-DF2_prefactor_over_the_top_at_300_°C_per_s": "4.6e+12", "log10_rate_constant_per_s": {"rev-vdW-DF2": [11.5, 11.7, 11.9], "r²SCAN+rVV10": [10.9, 11.2, 11.4], "optB88-vdW": [11.7, 11.9, 12.0], "RPBE": [11.8, 12.0, 12.1], "range": [0.9, 0.8, 0.7], "range_without_RPBE": [0.8, 0.7, 0.6]}}, "backward": {"rev-vdW-DF2_zero_point_change_to_the_top_eV": -0.01, "rev-vdW-DF2_prefactor_over_the_top_at_300_°C_per_s": "5.8e+12", "log10_rate_constant_per_s": {"rev-vdW-DF2": [5.9, 7.1, 7.9], "r²SCAN+rVV10": [4.6, 6.0, 7.0], "optB88-vdW": [6.1, 7.3, 8.1], "RPBE": [5.1, 6.4, 7.4], "range": [1.5, 1.3, 1.1], "range_without_RPBE": [1.5, 1.3, 1.1]}}}, "in_rev-vdW-DF2": {"apart": {"Al(C2H5)Cl*": "Al to 2 Al; Cl to 1 Al", "Al(C2H5)*": "Al to 4 Al", "Cl*": "Cl to 2 Al"}, "along_the_path": {"before": {"eV_against_the_top_on_the_structures_mesh": -0.09, "parting_Al1–Cl9_Å": 2.44, "bonded": "Al to 2 Al; Cl to 1 Al"}, "top": {"eV_against_the_top_on_the_structures_mesh": 0.0, "parting_Al1–Cl9_Å": 2.96, "bonded": "Al to 2 Al; Cl to 1 Al"}, "after": {"eV_against_the_top_on_the_structures_mesh": -0.55, "parting_Al1–Cl9_Å": 4.51, "bonded": "Al to 4 Al; Cl to 1 Al"}}, "at_the_top": {"bonds_to_the_slab_Å": {"Al1–Al(s)": [2.55, 2.61], "Cl9–Al(s)": [2.25]}, "own_bonds_Å": {"Al1–C2": 1.98, "C2–H3": 1.1, "C2–H4": 1.1, "C2–C5": 1.54, "C5–H6": 1.1, "C5–H7": 1.1, "C5–H8": 1.1}, "bader_charge_e": "not given, as its basins were doubtful", "work_function_eV": {"clean": 4.22, "with_it": 4.4}, "largest_move_of_a_slab_atom_Å": 0.18, "wavenumbers_cm-1": "91i 37 45 62 69 94 129 199 216 252 276 583 597 898 928 979 1157 1210 1365 1391 1446 1454 2924 2925 2960 2980 2995", "structure_Å": "Al1 0.00 0.00 2.16; C2 -0.21 0.33 4.10; H3 -1.28 0.48 4.30; H4 0.08 -0.59 4.63; C5 0.61 1.54 4.59; H6 0.48 1.70 5.67; H7 0.31 2.46 4.08; H8 1.69 1.40 4.41; Cl9 2.85 -0.78 2.31; Al(s) 0.84 1.04 -0.01; Al(s) -0.71 -1.43 0.09; Al(s) 3.24 -0.63 0.10"}}, "run_times": ["a search for a fragment's poses with the learned potential PET-MAD (93 atoms): 625 s on 16 vCPUs (AMD EPYC).", "a search for a step's saddles with the learned potential PET-MAD (93 atoms): 592 s on 16 vCPUs (AMD EPYC).", "rev-vdW-DF2 search for a saddle and its ends in our DFT code, with the learned potential PET-MAD choosing the steps, 2 runs (93 atoms): 433 to 1,123 s each on 16 vCPUs (Intel Xeon).", "rev-vdW-DF2 relaxation of a slab in our DFT code (84 atoms): 53 s on 16 vCPUs (Intel Xeon).", "rev-vdW-DF2 single point on a slab in our DFT code, with a search for lower electronic states, 3 runs (84 to 93 atoms): 37 to 318 s each on 16 vCPUs (AMD EPYC, Intel Xeon).", "r²SCAN+rVV10 single point on a slab in our DFT code, with a search for lower electronic states, 2 runs (84 to 93 atoms): 130 to 312 s each on 16 vCPUs (AMD EPYC, Intel Xeon).", "optB88-vdW single point on a slab in our DFT code, with a search for lower electronic states, 2 runs (84 to 93 atoms): 71 to 73 s each on 16 vCPUs (AMD EPYC, Intel Xeon).", "RPBE single point on a slab in our DFT code, with a search for lower electronic states, 2 runs (84 to 93 atoms): 30 to 44 s each on 16 vCPUs (AMD EPYC, Intel Xeon).", "searches for saddles and their ends with a learned potential, and not DFT (93 atoms): 10 s on one shared H100.", "rev-vdW-DF2 force constants of an adsorbate by finite differences in our DFT code, 2 runs (93 atoms): 1,133 to 1,251 s each on 16 vCPUs (Intel Xeon)."]}